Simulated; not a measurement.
{"formula": "CuZn3Ga", "space_group": "Cmcm", "property": "Bader charges", "method": {"name": "r²SCAN, with Bader's analysis of the density", "program": "our DFT code", "known_error": "In our tests on over 100 crystals, our DFT code's and VASP's mean charges of an element differed by 0.01 e in the median, and by about 0.3 e at most, in perchlorates, where our DFT code's match a calculation with all the electrons."}, "notes": ["Sites are numbered by element in the order of the structure's list, and are given only where an element's atoms differ by 0.05 e or more.", "A Bader charge is not an oxidation state: in a salt it's usually smaller, and in an alloy it also counts how the atoms share the space.", "Our own script averages the atoms' charges, and gives any maximum of the density on a bond between two like atoms of a non-metal or metalloid to those atoms.", "Electrons between the atoms, as in an electride, count as an atom's unless the density has a maximum there."], "values": {"mean_charges_e": {"Cu": -0.22, "Zn": 0.06, "Ga": 0.03}, "charges_of_unlike_sites_e": {"Zn1": 0.13, "Zn2": 0.03}, "mean_basin_volumes_Å3": {"Cu": 13.8, "Zn": 14.0, "Ga": 15.9}}, "structure": {"cell": {"a": 4.237, "b": 11.612, "c": 5.822}, "sites": [["Cu", "4c", 0, 0.0019, 0.25], ["Zn", "4c", 0, 0.3839, 0.25], ["Zn", "8f", 0, 0.1804, 0.508], ["Ga", "4c", 0, 0.6131, 0.25]], "relaxed_in": "r²SCAN", "starting_structure": "a calculated one from the Alexandria database"}, "ground_state": {"method": "r²SCAN", "program": "our DFT code", "energy_above_hull_meV_per_atom": 50, "magnetic_order": "none"}, "run_times": {"this_property": ["Our DFT code, r²SCAN single point with Bader charges (10 atoms, 672 k-points): 91 s on 4 vCPUs (Intel Xeon)."]}}